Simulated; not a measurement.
{"formula": "Sn5GeSb4", "space_group": "I4/mmm", "property": "relaxed structure and formation energy", "method": {"name": "r²SCAN+rVV10", "program": "dft"}, "notes": ["A learned potential took the relaxation's first steps, and DFT finished it. No distortion of lower symmetry was looked for, except any that an order of spins or orbitals brings, so the crystal may be unstable against one.", "The values with spin–orbit coupling rest on a further run, with no atom moved. All the others leave it out.", "The hull is built from a list of measured and predicted phases of these elements, in the same method. Most of those were relaxed by a learned potential and then loosely by DFT, which in a few left the potential's cell as it was.", "The states at the Fermi level are averaged over about 0.1 eV.", "A label such as Sn1 counts that element's sites, in the structure's order.", "Our list of phases has no other structure of this formula, so none was compared."], "structure": {"cell": {"a": 4.27, "c": 30.15}, "sites": [["Sn", "2a", 0, 0, 0], ["Sn", "4e", 0, 0, 0.2012], ["Sn", "4e", 0, 0, 0.4054], ["Ge", "2b", 0, 0, 0.5], ["Sb", "4e", 0, 0, 0.1005], ["Sb", "4e", 0, 0, 0.3021]], "relaxed_in": "r²SCAN+rVV10", "before_relaxation": {"source": "a calculated one from the Alexandria database", "space_group": "I4/mmm", "cell": {"a": 4.334, "c": 30.468}, "sites": [["Sn", "2a", 0, 0, 0], ["Sn", "4e", 0, 0, 0.2017], ["Sn", "4e", 0, 0, 0.4049], ["Ge", "2b", 0, 0, 0.5], ["Sb", "4e", 0, 0, 0.1009], ["Sb", "4e", 0, 0, 0.3025]]}}, "values": {"formation_energy_eV_per_atom": 0.059, "energy_above_hull_meV_per_atom": 70, "cohesive_energy_eV_per_atom": 3.2, "band_gap_eV": 0.0, "states_at_fermi_level_per_eV_per_atom": 0.44, "unenhanced_sommerfeld_coefficient_mJ_per_K2_per_mol_of_atoms": 1.04, "density_g_per_cm3": 6.97, "volume_Å3_per_atom": 27.49, "magnetic_order": "none", "formation_energy_with_spin_orbit_eV_per_atom": 0.061, "band_gap_with_spin_orbit_eV": 0.0, "states_at_fermi_level_with_spin_orbit_per_eV_per_atom": 0.45, "dimensions_of_bonding": 3, "is_polar": false, "nearest_neighbours_Å": {"Sn–Ge": 2.85, "Sn–Sb": 3.02}, "neighbours": {"Sn1": "4 Ge at 3.02 Å and 2 Sb at 3.03 Å", "Sn2": "6 Sb (4 at 3.02, 1 at 3.03 and 1 at 3.04 Å) [octahedron]", "Sn3": "1 Ge at 2.85 Å and 5 Sb (4 at 3.02 and 1 at 3.11 Å)", "Ge": "6 Sn (2 at 2.85 and 4 at 3.02 Å) [octahedron]", "Sb1": "6 Sn (4 at 3.02 and 2 at 3.03 Å) [octahedron, angles 87 to 93°]", "Sb2": "6 Sn (4 at 3.02, 1 at 3.04 and 1 at 3.11 Å) [octahedron]"}, "lowest_mixture_of_other_formulas": [{"formula": "SnSb", "space_group": "C2/m", "share_of_atoms": 0.8, "formation_energy_eV_per_atom": -0.014, "structure_is_by_analogy": true}, {"formula": "Ge", "share_of_atoms": 0.1}, {"formula": "Sn", "share_of_atoms": 0.1}], "energy_above_that_mixture_meV_per_atom": 70}, "notes_on_the_results": {"notes": ["The formation energy is relative to grey Sn, diamond Ge and rhombohedral Sb.", "No moments survive from a start with parallel spins."], "on_the_method": {"known_error": "On compounds with a large volume per atom in our tests, it missed measured formation enthalpies by 0.06 eV per atom and volumes by 1.7% on average. Its competing phases and elements may have used any of our builds. Put on one zero, their energies agreed within 0.13 meV per atom in nine of ten, but about one magnetic run in fifty ended in another state."}}, "run_times": {"relaxation_and_ground_state": ["The learned potential PET-MAD, first guess at the structure, which DFT may not use (10 atoms): 18 s on 4 vCPUs (AMD EPYC).", "r²SCAN+rVV10 single point, 4 runs (10 atoms): from 11 s (128 k-points, light settings) to 20 s (324 k-points) on 4 vCPUs (AMD EPYC), summing to 63 s.", "r²SCAN+rVV10 relaxation, 2 runs (10 atoms): 6 s (144 k-points, 5 steps) and 12 s (324 k-points, 4 steps) on 16 vCPUs (AMD EPYC).", "r²SCAN+rVV10 single point with band energies (10 atoms, 243 k-points, bands at 91 k-points): 10 s on 16 vCPUs (AMD EPYC).", "r²SCAN+rVV10 single point with density of states (10 atoms, 81 k-points, 648-point k-mesh for the density of states): 14 s on 16 vCPUs (AMD EPYC).", "r²SCAN+rVV10+SOC single point with density of states (10 atoms, 81 k-points, 648-point k-mesh for the density of states): 25 s on 16 vCPUs (AMD EPYC).", "Together these used 23 vCPU-minutes."]}}